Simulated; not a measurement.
{"formula": "Mn3O4F2", "space_group": "Cm", "property": "orbital make-up of the electronic states", "method": {"name": "r²SCAN+U (U = 1.7 eV on Mn), with Löwdin's projections of the states", "program": "our DFT code", "known_error": "In our tests on eleven compounds of Cr to Ni, VASP's U, which acts on other orbitals than our DFT code's, gave the d states 1 to 9 points more of the valence edge, in one made the lowest empty state another band's, and moved the d states' centre up by up to 0.4 eV and the anion's p down by up to 0.6 in the five where those were compared, while another choice of orbitals often changes a share by 10 to 60% of itself."}, "notes": ["Our DFT code projects the states on free atoms' orbitals, made orthogonal by Löwdin's method, and our own script averages over energy, so counts and shares are approximate.", "A shell's centre is the mean energy of the middle 80% of its filled states, over all its element's atoms, and its marks are the means around their 10% and 90% points. Its count includes its share of the bonds, so a formally empty shell has one too.", "What a shell has below the lowest energy that is counted, as in the 2s bands of N, O and F, is left out, so its count can be short.", "Energies are from the valence-band top, and states are counted down to −12 eV. A shell may have gaps between its marks, so its centre is a mean and needn't be a level. Weight in a distant band can pull a mark far out, and the centre too.", "The U lowers the filled states of the shell that it acts on and raises the empty ones, so these figures depend on its size.", "The shares of the highest filled and the lowest empty state are means over any states that are degenerate with them. Those within 0.3 eV can differ, since a flatter band nearby can outweigh that state.", "The rest of the states lies in shells that aren't named, such as most elements' outer s, or in no orbital, as between the atoms. Most metals' empty p shells aren't projected on, so their neighbours' counts and shares take in part of that weight.", "The remaining notes are on the crystal's structure and ground state.", "In our tests on oxides, the gap in r²SCAN with a U missed measured ones by 0.5 eV on average, and was about as often too wide as too narrow.", "r²SCAN+U can choose the wrong magnetic order, or give one to a crystal that really has none."], "caution": "The crystal's structure or ground state is in some doubt; see the notes after the results.", "structure": {"cell": {"a": 9.235, "b": 6.164, "c": 7.378, "beta": 116.57}, "sites": [["Mn", "2a", 0, 0, 0], ["Mn", "2a", -0.0049, 0, 0.4891], ["Mn", "2a", 0.3147, 0, 0.3435], ["Mn", "2a", 0.3321, 0, 0.817], ["Mn", "2a", 0.6505, 0, 0.6711], ["Mn", "2a", 0.6561, 0, 0.1672], ["O", "2a", 0.1059, 0, 0.2839], ["O", "2a", 0.4133, 0, 0.6226], ["O", "4b", 0.1611, 0.1968, 0.6691], ["O", "4b", 0.3233, 0.3025, 0.3315], ["O", "4b", 0.492, 0.1945, 0.9877], ["F", "2a", 0.2485, 0, 0.0409], ["F", "2a", 0.5391, 0, 0.374], ["F", "2a", 0.7596, 0, 0.9603], ["F", "2a", 0.8881, 0, 0.7084]], "relaxed_in": "r²SCAN+U (U = 1.7 eV on Mn)", "starting_structure": "a calculated one from the Materials Project"}, "values": {"filled_shells": {"Mn 3d": {"electrons_per_atom": 4.8, "centre_eV": -3.69, "lower_mark_eV": -6.2, "upper_mark_eV": -0.8}, "O 2p": {"electrons_per_atom": 5.0, "centre_eV": -3.1, "lower_mark_eV": -5.9, "upper_mark_eV": -0.8}, "F 2p": {"electrons_per_atom": 5.7, "centre_eV": -4.95, "lower_mark_eV": -6.6, "upper_mark_eV": -2.6}}, "shares_within_0.3_eV_of_the_valence_band_top_percent": {"Mn 3d": 48, "O 2p": 35, "F 2p": 12, "the rest": 4}, "shares_within_0.3_eV_of_the_conduction_band_bottom_percent": {"Mn 3d": 59, "O 2p": 26, "F 2p": 9, "the rest": 6}, "shares_of_the_highest_filled_state_percent": {"Mn 3d": 50, "O 2p": 33, "F 2p": 11, "the rest": 5}, "shares_of_the_lowest_empty_state_percent": {"Mn 3d": 63, "O 2p": 21, "F 2p": 10, "the rest": 6}}, "ground_state": {"method": "r²SCAN+U", "program": "our DFT code", "energy_above_hull_meV_per_atom": 42, "magnetic_order": "antiferromagnetic"}, "notes_on_the_results": {"notes": ["The remaining notes are on the crystal's structure and ground state.", "Another structure of this formula, one from the Materials Project in space group P-1, lies 6 meV per atom below the crystal.", "The electrons with a U may settle in several states, and this is the lowest that a search found in this cell."]}, "run_times": {"this_property": ["Our DFT code, r²SCAN+U single point with density of states (36 atoms, 75 k-points, 600-point k-mesh for the density of states, spin-polarised): 10 min on 16 vCPUs (Intel Xeon)."]}}